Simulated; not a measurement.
{"series": "Fluorite oxides with 6 Sc on cation sites and 3 anion vacancies, in a cell of 32 formula units, stress-free", "what_changes": "the host", "about": "These values are gathered from the members' own records, and the series may have further members that aren't given here. A pair of members is compared in the methods that have both. The methods disagree on it if two put it in opposite orders, each by more than any stated margin, and it's otherwise too close to tell if one is within that margin. Signs are counted likewise. A percentage is null where the mean size is within the margin. Agreement between methods doesn't show that they're right.", "quantities": [{"quantity": "the monoclinic (P2₁/c) phase's energy over the polar phase's, in meV per formula unit"}, {"quantity": "the tetragonal (P4₂/nmc) phase's energy over the polar phase's, in meV per formula unit"}, {"quantity": "the polar phase's gap, in eV", "methods_and_checks": ["DFT, from structures that the learned potential PET-MAD proposed. Each semilocal functional has its own relaxations, and any other method is a single point on those of r²SCAN+rVV10. The gap counts a defect's level. The nearest checks against measurements follow. The HSE06 gap, against a film of Hf0.5Zr0.5O2: 6% too high on 1 value (mark 10%). This met our marks."], "members": [{"member": "Hf0.5Zr0.5O2", "note": "The polar phase isn't kept in LDA. Its own record lists a doubt. The cell that is listed as the polar phase is strongly distorted, and lies 33% of the way to the tetragonal phase. Of two searches for the stress-free polar phase, before any neutral vacancy was added, the less distorted cell was kept, which lay 33% of the way to another phase or variant. The other, at 35%, was 9 meV per formula unit lower in r²SCAN+rVV10.", "r²SCAN+rVV10": 4.18, "r²SCAN": 4.19, "PBEsol": 3.7, "HSE06": 5.33}, {"member": "HfO2", "note": "Its own record lists a doubt. The cell that is listed as the polar phase is strongly distorted, and lies 29% of the way to the tetragonal phase. Of two searches for the stress-free polar phase, before any neutral vacancy was added, the less distorted cell was kept, which lay 29% of the way to another phase or variant. The other, at 36%, was 6 meV per formula unit lower in r²SCAN+rVV10.", "r²SCAN+rVV10": 4.31, "r²SCAN": 4.31, "PBEsol": 3.81, "LDA": 3.9, "HSE06": 5.47}, {"member": "ZrO2", "note": "The polar phase isn't kept in LDA. Its own record lists a doubt. Of two searches for the stress-free polar phase, before any neutral vacancy was added, the less distorted cell was kept, which lay 23% of the way to another phase or variant. The other, at 27%, was 17 meV per formula unit lower in r²SCAN+rVV10.", "r²SCAN+rVV10": 3.86, "r²SCAN": 3.87, "PBEsol": 3.44, "HSE06": 4.98}], "agreement": {"margin": 0.03, "all methods": {"on_each_member's_sign": {"agree": 3, "disagree": 0}, "on_each_pair's_order": {"agree": 3, "disagree": 0}}, "r²SCAN against r²SCAN+rVV10": {"on_each_member's_sign": {"agree": 3, "disagree": 0}, "on_each_pair's_order": {"agree": 3, "disagree": 0}, "mean_difference": 0.00667, "mean_absolute_difference_as_percent_of_the_mean_size": 0.2, "mean_absolute_difference_in_changes_between_members_as_percent_of_their_mean_size": 2.2}, "PBEsol against r²SCAN+rVV10": {"on_each_member's_sign": {"agree": 3, "disagree": 0}, "on_each_pair's_order": {"agree": 3, "disagree": 0}, "mean_difference": -0.467, "mean_absolute_difference_as_percent_of_the_mean_size": 11.3, "mean_absolute_difference_in_changes_between_members_as_percent_of_their_mean_size": 17.8}, "HSE06 against r²SCAN+rVV10": {"on_each_member's_sign": {"agree": 3, "disagree": 0}, "on_each_pair's_order": {"agree": 3, "disagree": 0}, "mean_difference": 1.14, "mean_absolute_difference_as_percent_of_the_mean_size": 27.8, "mean_absolute_difference_in_changes_between_members_as_percent_of_their_mean_size": 8.9}}}, {"quantity": "the barrier on the lowest free path found, in meV per formula unit"}]}